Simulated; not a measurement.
{"formula": "YAgMgTe3", "space_group": "P2_1/m", "property": "Bader charges", "method": {"name": "r²SCAN+rVV10, with Bader's analysis of the density", "program": "our DFT code", "known_error": "In our tests on over 100 crystals, our DFT code's and VASP's mean charges of an element differed by 0.01 e in the median, and by about 0.3 e at most, in perchlorates, where our DFT code's match a calculation with all the electrons."}, "notes": ["Sites are numbered by element in the order of the structure's list, and are given only where an element's atoms differ by 0.05 e or more.", "A Bader charge is not an oxidation state: in a salt it's usually smaller, and in an alloy it also counts how the atoms share the space.", "Our own script averages the atoms' charges, and gives any maximum of the density on a bond between two like atoms of a non-metal or metalloid to those atoms.", "The values leave out spin–orbit coupling.", "The remaining notes are on the crystal's structure and ground state.", "r²SCAN+rVV10 puts Cu's and Ag's filled d levels too high, so such a compound's gap is typically 0.6 to 1.1 eV too narrow, and can close.", "With spin–orbit coupling a gap in r²SCAN+rVV10 is usually too narrow, so it needn't be nearer the real one than the gap without."], "structure": {"cell": {"a": 8.394, "b": 4.189, "c": 9.517, "beta": 103.34}, "sites": [["Ag", "2e", 0.0858, 0.25, 0.0785], ["Y", "2e", 0.1922, 0.25, 0.7458], ["Mg", "2e", 0.667, 0.25, 0.6679], ["Te", "2e", 0.0859, 0.25, 0.3707], ["Te", "2e", 0.5834, 0.25, 0.3547], ["Te", "2e", 0.7197, 0.25, 0.9936]], "relaxed_in": "r²SCAN+rVV10", "starting_structure": "a calculated one from the Alexandria database"}, "values": {"mean_charges_e": {"Ag": 0.01, "Y": 1.85, "Mg": 1.65, "Te": -1.17}, "charges_of_unlike_sites_e": {"Te1": -1.22, "Te2": -1.42, "Te3": -0.87}, "mean_basin_volumes_Å3": {"Ag": 20.0, "Y": 16.8, "Mg": 6.8, "Te": 39.7}}, "ground_state": {"method": "r²SCAN+rVV10", "program": "our DFT code", "energy_above_hull_meV_per_atom": 47, "magnetic_order": "none"}, "run_times": {"this_property": ["Our DFT code, r²SCAN+rVV10 single point with Bader charges (12 atoms, 120 k-points): 16 s on 16 vCPUs (AMD EPYC)."]}}